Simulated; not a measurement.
{"fragment": "O", "formula": "O", "covered_by": "PhMe*, 2 in the cell, or 1.1 a nm²", "abbreviations": {"PhMe": "toluene, C7H8"}, "face": "Mo(110)", "about": "Part of a network of reactions for the thermal atomic layer deposition of Mo on itself. The slab was cut from the crystal at rev-vdW-DF2's lattice (a = 3.149 Å), and is 6.7 Å thick, with its lowest 50% of atoms held. In rev-vdW-DF2's tests of this slab with Cl, CO and an adatom, a finer k-mesh than the energies' moved an energy of adsorption by up to 0.03 eV (1.5%), a wider cell (where the site was the same) by 0.02 eV (0.8%), and more held layers by 0.02 eV (0.9%), where the percentages are of those energies' mean size. ", "method": "Plane-wave PAW DFT in our DFT code. rev-vdW-DF2 made the structures and vibrations, from starts that learned potentials proposed, and r²SCAN+rVV10, optB88-vdW and RPBE are single points on those structures. optB88-vdW is close kin to rev-vdW-DF2, so their agreement shows little. RPBE has no dispersion, so it binds large fragments too weakly, to the slab and to each other. A star marks what is adsorbed. Energies are electronic, with no zero-point energy unless they say so. PET-MAD ran with D3 dispersion. The slab is Mo100, with its lowest 50 atoms held, in a cell of 1.75 nm² by 25 Å, with a dipole correction. Its k-mesh is 2×2 shifted for structures and 3×3 for energies, which are extrapolated from a Gaussian smearing of 0.2 eV. Each energy had a search for lower electronic states. rev-vdW-DF2's also tested for a magnet, and the other methods have spin only where it found one. In a bond or a structure the slab's atoms are marked (s) and the layer's (l), and z is from the slab's highest atom under the layer alone. Atoms count as bonded within 1.22 times the sum of their covalent radii plus 0.1 Å, and hollows of different stacking aren't told apart. Wavenumbers are with the slab held still, so by the reduced mass the stretch of a bond to one of its atoms is too low, by up to about half where that atom is much the lighter. The layer is held still too, so the stretch of a heavy atom's bond to one of its light atoms can be several times too low. The layer's copies are spectators, and whatever the equation names is added to them. Every structure has that same count, which stay whole on the slab but are arranged anew, and its energy is taken against the layer alone, as its own search arranged it, which needn't be the lowest way. What is added can squeeze the spectators into the rest of a small cell, which can cost more than on a wide face at this coverage. Only a metal atom that is added, bare or in a complex, may bond to spectators, and not if one of its ligands is their like. Any other bond to one counts as another species, and so as another step. Whether such a layer would form, or last at a process's temperature, isn't tested here.", "the_layer_alone_in_rev-vdW-DF2": {"copies_by_their_bonds": {"C to 1 Mo (×3); C to 2 Mo (×2); C to 3 Mo": 2}}, "known_errors": ["Against 9 binding energies of H, O and small molecules on Ru, Rh and Ir, derived from measurements, the mean absolute error was 0.33 eV (29% of the mean size) in rev-vdW-DF2, 0.49 (43%) in r²SCAN+rVV10, 0.33 (29%) in optB88-vdW and 0.29 (25%) in RPBE. In rev-vdW-DF2, all of them were too strong. RPBE's error is mostly that of NH₃ and two alkanes, which it binds too weakly or not at all. In rev-vdW-DF2, 7 differences between them of over 0.2 eV (0.61 on average) were 25% off, and 100% had the right sign. So rev-vdW-DF2 missed our pass mark (0.2 eV and 25%, with differences under 50% off and 85% right in sign). Trends between faces are barely tested. No measured case had a halogen, a precursor or a large ligand, or was on Mo or a compound.", "That check is of clean faces. Among spectators only two values were checked, water's binding among O on Ru and CO's barrier to burning among O on Rh (with 0.44 of a layer, against the measured 0.5), and the mean absolute error was 0.18 eV (20% of the mean size) in rev-vdW-DF2, 0.33 (37%) in r²SCAN+rVV10, 0.18 (21%) in optB88-vdW and 0.27 (30%) in RPBE. These are too few for a pass.", "A lower arrangement may exist. A fragment that is no step's reactant has seldom had such a start.", "Of 161 random states and tops on covered faces, a search twice as long from another seed found one lower by over 0.1 eV for 29 (18%), by 1.12 eV at most, and only a higher one for 25. It found one for 1 of the 2 that had none.", "In 14 random cases with no spin in the narrower cells, VASP's r²SCAN+rVV10 gave the saddles' heights over their two ends within 0.008 eV of this program's on average (1.0% of their mean size), and 0.04 eV at worst."], "search": "The learned potential PET-MAD relaxed 69 starts, and then 32 changes to the lowest. Some were set aside, as a spectator broke up (5 starts). Another learned potential relaxed the lowest again. DFT relaxed 4 of the proposed structures.", "reaction": "H2O(g) → O* + H2(g)", "its_energy_eV": {"covered": {"rev-vdW-DF2": -1.83, "r²SCAN+rVV10": -1.93, "optB88-vdW": -1.91, "RPBE": -1.36, "range": "0.57 eV, 32% of their mean size (0.10 eV without RPBE)", "signs": "agree"}, "clean": {"rev-vdW-DF2": -1.82, "r²SCAN+rVV10": -1.92, "optB88-vdW": -1.91, "RPBE": -1.41}}, "rise_from_the_clean_face_eV": {"rev-vdW-DF2": -0.01, "r²SCAN+rVV10": -0.01, "optB88-vdW": 0.0, "RPBE": 0.05, "range": "0.06 eV, of values near zero (0.01 eV without RPBE)", "signs": "too near zero to tell"}, "in_rev-vdW-DF2": {"bonded": "O to 3 Mo", "bonded_on_the_clean_face": "O to 3 Mo", "bonds_to_the_slab_Å": {"O1–Mo(s)": [2.05, 2.06, 2.06]}, "bader_charge_e": -1.1, "work_function_eV": {"the_layer_alone": 3.99, "with_it": 4.0}, "wavenumbers_cm-1": "315 358 481", "to_the_nearest_spectators_Å": ["O1–H(l) 2.65", "O1–H(l) 3.86"], "structure_Å": "O1 0.00 0.00 1.09; Mo(s) -0.37 -1.66 -0.06; Mo(s) -1.35 0.94 -0.13; Mo(s) 1.44 0.87 -0.08; H(l) -1.05 2.02 2.46; H(l) 3.14 -1.42 2.83"}, "notes": ["Some of the clean face's values are from a cell of another width."], "run_times": ["a search for a fragment's layers with the learned potential PET-MAD (175 atoms): 1,630 s on 16 vCPUs (AMD EPYC).", "anneals by molecular dynamics, and relaxations with a learned potential, and not DFT (130 atoms): 56 s on one shared H100.", "relaxations with a learned potential, and not DFT, 2 runs (130 to 131 atoms): 2 to 3 s each on one shared H100.", "rev-vdW-DF2 relaxation of a slab in our DFT code, 8 runs (130 to 131 atoms): 280 to 521 s each on 16 vCPUs (AMD EPYC, Intel Xeon).", "rev-vdW-DF2 single point on a slab in our DFT code, with a search for lower electronic states, 2 runs (130 atoms): 67 to 724 s each on 16 vCPUs (AMD EPYC).", "a search for a fragment's poses with the learned potential PET-MAD (101 atoms): 49 s on 16 vCPUs (AMD EPYC).", "a search for a fragment's poses among spectators with the learned potential PET-MAD (131 atoms): 321 s on 16 vCPUs (Intel Xeon).", "r²SCAN+rVV10 single point on a slab in our DFT code, with a search for lower electronic states, 2 runs (130 to 131 atoms): 367 to 1,072 s each on 16 vCPUs (AMD EPYC, Intel Xeon).", "optB88-vdW single point on a slab in our DFT code, with a search for lower electronic states, 2 runs (130 to 131 atoms): 108 to 122 s each on 16 vCPUs (AMD EPYC).", "RPBE single point on a slab in our DFT code, with a search for lower electronic states, 2 runs (130 to 131 atoms): 120 to 143 s each on 16 vCPUs (Intel Xeon).", "a run of our DFT code that needed more memory (131 atoms): 1,127 s on 16 vCPUs (Intel Xeon).", "rev-vdW-DF2 single point on a slab in our DFT code, with a search for lower electronic states (131 atoms): 534 s on 32 vCPUs (Intel Xeon).", "rev-vdW-DF2 force constants of an adsorbate by finite differences in our DFT code (131 atoms): 227 s on 16 vCPUs (AMD EPYC)."]}